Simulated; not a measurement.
{"formula": "LaYMn2Si4", "space_group": "Pm", "property": "relaxed structure and formation energy", "method": {"name": "r²SCAN", "program": "dft", "known_error": "On magnetic metals in our tests, it missed measured formation enthalpies by 0.08 eV per atom and volumes by 2% on average. Its competing phases and elements may have used any of our builds. Put on one zero, their energies agreed within 0.13 meV per atom in nine of ten, but about one magnetic run in fifty ended in another state."}, "notes": ["A learned potential took the relaxation's first steps, and DFT finished it. No distortion of lower symmetry was looked for, except any that an order of spins or orbitals brings, so the crystal may be unstable against one.", "The hull is built from a list of measured and predicted phases of these elements, in the same method. Most of those were relaxed by a learned potential and then loosely by DFT, which in a few left the potential's cell as it was.", "In our tests the cohesive energies of 22 transition metals missed by 0.4 eV per atom on average, and a compound carries its elements' errors in proportion.", "The states at the Fermi level are averaged over about 0.1 eV.", "A label such as Mn1 counts that element's sites, in the structure's order.", "Our list of phases has no other structure of this formula, so none was compared.", "r²SCAN can give a metal moments that are too large, or that the real one lacks, and can choose the wrong order."], "values": {"formation_energy_eV_per_atom": -0.63, "energy_above_hull_meV_per_atom": 28, "cohesive_energy_eV_per_atom": 4.78, "band_gap_eV": 0.0, "states_at_fermi_level_per_eV_per_atom": 0.43, "unenhanced_sommerfeld_coefficient_mJ_per_K2_per_mol_of_atoms": 1.01, "density_g_per_cm3": 5.06, "volume_Å3_per_atom": 18.47, "magnetic_order": "antiferromagnetic", "kind_of_order_is_decided_in_this_method": true, "net_moment_μB_per_formula_unit": 0.0, "dimensions_of_bonding": 3, "is_polar": true, "nearest_neighbours_Å": {"Mn–Si": 2.34, "Si–Si": 2.42, "Y–Si": 2.96, "La–Si": 3.06}, "neighbours": {"La": "9 Si at 3.06 to 3.34 Å, 5 Mn (2 at 3.38, 2 at 3.47 and 1 at 3.63 Å), 2 Y at 3.79 Å and 2 La at 3.88 Å", "Y": "9 Si at 2.96 to 3.27 Å, 5 Mn (2 at 3.34, 2 at 3.42 and 1 at 3.55 Å) and 2 La at 3.79 Å", "Mn1": "5 Si at 2.34 to 2.45 Å, 2 Mn at 2.98 Å and 4 Y (2 at 3.34 and 2 at 3.42 Å)", "Mn2": "5 Si at 2.35 to 2.59 Å, 2 Mn at 2.98 Å and 4 La (2 at 3.38 and 2 at 3.47 Å)", "Si1": "4 Mn (1 at 2.34, 1 at 2.42 and 2 at 2.47 Å), 2 Si at 2.42 Å, 2 Y at 2.96 Å and 1 La at 3.16 Å", "Si2": "2 Si at 2.42 Å, 1 Mn at 2.43 Å, 4 Y (2 at 3.11 and 2 at 3.13 Å) and 2 La at 3.28 and 3.34 Å", "Si3": "2 Si at 2.42 Å, 1 Mn at 2.59 Å, 4 La (2 at 3.14 and 2 at 3.15 Å) and 2 Y at 3.23 and 3.27 Å", "Si4": "4 Mn (1 at 2.35, 1 at 2.43 and 2 at 2.45 Å), 2 Si at 2.42 Å, 1 Y at 3.04 Å and 2 La at 3.06 Å"}, "shortest_distances_of_other_pairs_Å": {"Y–Y": 3.88}, "lowest_mixture_of_other_formulas": [{"formula": "YMn2Si2", "space_group": "I4/mmm", "share_of_atoms": 0.625, "formation_energy_eV_per_atom": -0.631, "structure_is_from": "the Materials Project"}, {"formula": "LaSi2", "space_group": "I4_1/amd", "share_of_atoms": 0.375, "formation_energy_eV_per_atom": -0.705, "structure_is_from": "the Materials Project"}], "energy_above_that_mixture_meV_per_atom": 28}, "structure": {"cell": {"a": 4.568, "b": 3.883, "c": 8.445, "beta": 99.49}, "sites": [["La", "1a", 0, 0, 0], ["Y", "1b", 0.1234, 0.5, 0.391], ["Mn", "1a", 0.6688, 0, 0.5786], ["Mn", "1b", 0.4544, 0.5, 0.802], ["Si", "1a", 0.2026, 0, 0.6597], ["Si", "1a", 0.596, 0, 0.2875], ["Si", "1b", 0.5329, 0.5, 0.1133], ["Si", "1b", 0.9193, 0.5, 0.7163]], "relaxed_in": "r²SCAN", "before_relaxation": {"source": "a calculated one from the Open Quantum Materials Database", "space_group": "Pm", "cell": {"a": 4.472, "b": 3.886, "c": 8.268, "beta": 101.13}, "sites": [["La", "1a", 0, 0, 0], ["Y", "1b", 0.1579, 0.5, 0.4024], ["Mn", "1a", 0.681, 0, 0.5869], ["Mn", "1b", 0.4564, 0.5, 0.8083], ["Si", "1a", 0.2224, 0, 0.673], ["Si", "1a", 0.6187, 0, 0.2999], ["Si", "1b", 0.5426, 0.5, 0.1137], ["Si", "1b", 0.9074, 0.5, 0.7084]]}}, "notes_on_the_results": {"notes": ["The formation energy is relative to double hcp La, hcp Y (ferromagnetic in r²SCAN, unlike the real metal; the moments lower that metal by about 40 meV per Y atom), antiferromagnetic δ-Mn (lower in r²SCAN than its usual form) and diamond Si."]}, "run_times": {"relaxation_and_ground_state": ["The learned potential PET-OMat, first guess at the structure, which DFT may not use (8 atoms): 8 s on 4 vCPUs (AMD EPYC).", "r²SCAN single point, 5 runs (8 atoms, spin-polarised): from 15 s (60 k-points) to 22 s (224 k-points, light settings) on 4 vCPUs (AMD EPYC), summing to 1.7 min.", "r²SCAN single point, 12 runs (spin-polarised): from 14 s (16 atoms, 112 k-points, light settings) to 32 s (32 atoms, 54 k-points, light settings) on 16 vCPUs, summing to 4.5 min.", "r²SCAN relaxation, 3 runs (spin-polarised): from 34 s (16 atoms, 140 k-points, 6 steps) to 43 s (16 atoms, 120 k-points, 6 steps) on 16 vCPUs (AMD EPYC), summing to 1.9 min.", "r²SCAN single point with band energies (16 atoms, 336 k-points, bands at 234 k-points, spin-polarised): 71 s on 16 vCPUs (AMD EPYC).", "Together these used 2.1 vCPU-hours."]}}